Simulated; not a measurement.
{"formula": "Cu2CrSiS4", "space_group": "I-42m", "property": "Bader charges", "method": {"name": "r²SCAN, with Bader's analysis of the density", "program": "our DFT code", "known_error": "In our tests on over 100 crystals, our DFT code's and VASP's mean charges of an element differed by 0.01 e in the median, and by about 0.3 e at most, in perchlorates, where our DFT code's match a calculation with all the electrons."}, "notes": ["A Bader charge is not an oxidation state: in a salt it's usually smaller, and in an alloy it also counts how the atoms share the space.", "Our own script averages the atoms' charges, and gives any maximum of the density on a bond between two like atoms of a non-metal or metalloid to those atoms.", "The remaining notes are on the crystal's structure and ground state.", "r²SCAN can choose the wrong magnetic order, or give one to a crystal that really has none."], "caution": "The crystal's structure or ground state is in some doubt; see the notes after the results.", "values": {"mean_charges_e": {"Cu": 0.54, "Cr": 1.19, "Si": 2.66, "S": -1.23}, "mean_basin_volumes_Å3": {"Cu": 13.6, "Cr": 13.9, "Si": 5.8, "S": 24.7}}, "structure": {"cell": {"a": 5.429, "c": 9.885}, "sites": [["Cu", "4d", 0, 0.5, 0.25], ["Cr", "2a", 0, 0, 0], ["Si", "2b", 0, 0, 0.5], ["S", "8i", 0.2285, 0.2285, 0.377]], "relaxed_in": "r²SCAN", "starting_structure": "a calculated one from the Alexandria database"}, "ground_state": {"method": "r²SCAN", "program": "our DFT code", "energy_above_hull_meV_per_atom": 63, "magnetic_order": "antiferromagnetic"}, "notes_on_the_results": {"notes": ["The remaining notes are on the crystal's structure and ground state.", "Calculated moments can open a gap as narrow as this crystal's in one that is really a metal, as r²SCAN's do in TaSe₂, though a real gap may also be wider."]}, "run_times": {"this_property": ["Our DFT code, r²SCAN single point with Bader charges (16 atoms, 300 k-points, spin-polarised): 35 s on 16 vCPUs (AMD EPYC)."]}}